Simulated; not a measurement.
{"material": "amorphous Al₀.₆Lu₀.₄O₁.₅ on GaSb", "family": "amorphous insulators on silicon, germanium and other cubic channels", "design": {"channel": "GaSb", "host": "Al", "guest": "Lu", "share": 0.4, "nitrogen": 0}, "what": "one cell of amorphous Al₀.₆Lu₀.₄O₁.₅", "formula": "Al28Lu18O69", "method": "Quenched from the melt with the learned potential PET-MAD, which also gave the vibrations, and relaxed with its cell in r²SCAN (our DFT code). The gap with vibrations is from one snapshot, so its difference from the gap at rest is noisy. A gap is at Γ. It passes over one filled level for every 20 anions, and up to as many empty ones that are spread over fewer than ten atoms. The optical permittivity is from r²SCAN in VASP.", "check_against_measurements": {"summary": "This method failed its check, against internal photoemission from one group on 12 channels and photoemission from seven groups on silicon. Between channels, a change in the insulator's conduction edge over the channel's valence edge was 0.68 eV off (root mean square), where 0.5 was allowed and predicting no change gives 0.70. A change of insulator was 0.69 eV off for electrons, against 0.64, and 0.87 for holes, against 0.92. Without silica, both were about twice as far off as predicting no change. Against internal photoemission, the conduction edges of insulators other than silica lay 0.5 eV too low on silicon, on average, and 0.5 eV too high on germanium. Barriers for holes were 0.7 eV too high on average, and Al₂O₃'s and HfO₂'s on silicon 0.9 to 2.3 eV too high. Nine of the alloy channels weren't compared, SiGe among them. The channel's gap, which the barrier for electrons subtracts, is unchecked, as are the density, the permittivity and the bonds.", "properties": {}}, "caveats": ["By our own rule, a cell is partly crystallised if its cations' strongest Bragg peak is over half a perfect crystal's. Glassy ones have 0.15 to 0.4 of it, and some lie between.", "The hybrid's gaps of these glasses can miss those of real films by about 2 eV either way. Silica's is 9.9 eV against a measured 8.9 (Afanas'ev and Stesmans, 2000)."], "quench_ps": 14.4, "partly_crystallised": false, "density_g_cm3": 5.601, "optical_permittivity_zz": 3.0, "gap_ev": {"r2scan": 3.996, "hse06": 5.106, "dielectric_dependent_pbe0": 6.652, "dielectric_dependent_pbe0_with_vibrations": 6.473}, "cations": {"Al": {"anions_around": 4.214, "median_bond_angstrom": 1.775}, "Lu": {"anions_around": 6.333, "median_bond_angstrom": 2.248}}, "largest_force_left_ev_angstrom": 0.029, "structure_from_learned_potential": {"lattice_angstrom": [[11.408, 0.0, 0.0], [0.0, 11.408, 0.0], [0.0, 0.0, 11.408]], "sites_fractional": [["O", 0.7656, 0.9584, 0.4732], ["Lu", 0.5223, 0.8407, 0.1104], ["Lu", 0.0504, 0.1728, 0.5594], ["O", 0.4596, 0.0401, 0.811], ["O", 0.5427, 0.0064, 0.5765], ["O", 0.5614, 0.2265, 0.9477], ["O", 0.2372, 0.6563, 0.6414], ["Al", 0.0246, 0.4538, 0.5994], ["O", 0.8524, 0.4571, 0.2535], ["O", 0.1844, 0.7825, 0.4232], ["O", 0.211, 0.9759, 0.2456], ["O", 0.9139, 0.1804, 0.4164], ["O", 0.4647, 0.6491, 0.7097], ["O", 0.6342, 0.5494, 0.2924], ["O", 0.8646, 0.9203, 0.062], ["Lu", 0.308, 0.7737, 0.275], ["Lu", 0.4467, 0.5119, 0.3265], ["O", 0.3563, 0.8565, 0.6106], ["O", 0.6904, 0.641, 0.8679], ["Lu", 0.9332, 0.5826, 0.354], ["Al", 0.6287, 0.7022, 0.3228], ["Al", 0.2013, 0.6425, 0.4879], ["Lu", 0.8499, 0.6003, 0.7323], ["Lu", 0.5823, 0.9471, 0.4088], ["Al", 0.4673, 0.0736, 0.2205], ["O", 0.8781, 0.1319, 0.6329], ["Al", 0.3502, 0.3228, 0.1892], ["Al", 0.9468, 0.8505, 0.7331], ["Al", 0.2382, 0.0033, 0.0996], ["O", 0.0306, 0.5561, 0.7248], ["O", 0.4207, 0.6986, 0.9399], ["O", 0.9129, 0.2135, 0.867], ["O", 0.3103, 0.0998, 0.9858], ["O", 0.1088, 0.0247, 0.4608], ["O", 0.4617, 0.4271, 0.1589], ["Al", 0.2291, 0.8047, 0.6829], ["O", 0.2656, 0.6173, 0.159], ["O", 0.9553, 0.8329, 0.417], ["O", 0.197, 0.1154, 0.6805], ["Lu", 0.3753, 0.0481, 0.6407], ["O", 0.3611, 0.4411, 0.6097], ["Al", 0.1191, 0.5508, 0.8498], ["O", 0.2597, 0.4908, 0.8141], ["O", 0.0412, 0.4501, 0.9428], ["Al", 0.8076, 0.1068, 0.495], ["O", 0.4432, 0.9289, 0.2761], ["O", 0.6959, 0.2108, 0.5077], ["O", 0.6036, 0.8398, 0.9399], ["Lu", 0.7552, 0.3049, 0.6693], ["Al", 0.954, 0.0434, 0.0935], ["Al", 0.5117, 0.3255, 0.8375], ["Al", 0.102, 0.0611, 0.3096], ["O", 0.1183, 0.3431, 0.5067], ["O", 0.0483, 0.331, 0.7054], ["O", 0.0675, 0.5652, 0.4898], ["Lu", 0.1575, 0.0381, 0.8493], ["O", 0.2676, 0.363, 0.0613], ["Al", 0.7061, 0.4422, 0.2101], ["Al", 0.1562, 0.3511, 0.3537], ["O", 0.53, 0.3658, 0.4325], ["O", 0.5594, 0.7616, 0.4636], ["Lu", 0.2468, 0.3065, 0.6944], ["Lu", 0.9142, 0.2788, 0.2574], ["O", 0.3081, 0.8637, 0.0701], ["O", 0.8653, 0.4537, 0.5952], ["Al", 0.3426, 0.559, 0.7016], ["Al", 0.8234, 0.8125, 0.4917], ["O", 0.9297, 0.7393, 0.8419], ["O", 0.6758, 0.8322, 0.2364], ["O", 0.1697, 0.6556, 0.9522], ["O", 0.8017, 0.9354, 0.7898], ["O", 0.4833, 0.6995, 0.2361], ["Lu", 0.6248, 0.9895, 0.7423], ["O", 0.1067, 0.2148, 0.2942], ["Al", 0.8673, 0.0851, 0.7838], ["O", 0.5935, 0.8106, 0.7128], ["Lu", 0.0945, 0.5588, 0.1193], ["O", 0.7125, 0.4338, 0.0547], ["O", 0.5628, 0.1191, 0.3304], ["Lu", 0.3754, 0.5255, 0.0229], ["O", 0.7208, 0.151, 0.797], ["O", 0.8815, 0.1821, 0.0966], ["O", 0.8553, 0.764, 0.6309], ["Lu", 0.7545, 0.2544, 0.9699], ["O", 0.3763, 0.219, 0.5793], ["Al", 0.0235, 0.3175, 0.8602], ["O", 0.0675, 0.4452, 0.2692], ["O", 0.7799, 0.7053, 0.3888], ["Al", 0.4692, 0.3385, 0.5696], ["O", 0.3287, 0.6219, 0.4103], ["Al", 0.4704, 0.0988, 0.9537], ["O", 0.7612, 0.412, 0.8301], ["O", 0.9772, 0.6828, 0.2015], ["O", 0.5673, 0.3325, 0.6921], ["O", 0.3668, 0.2775, 0.8395], ["O", 0.5225, 0.0296, 0.0809], ["Al", 0.2787, 0.7677, 0.9514], ["Al", 0.0833, 0.8758, 0.4834], ["Al", 0.6209, 0.2527, 0.3787], ["Al", 0.5486, 0.7237, 0.8383], ["O", 0.9712, 0.0089, 0.2435], ["Al", 0.6702, 0.4976, 0.9221], ["O", 0.9975, 0.9942, 0.7839], ["O", 0.2381, 0.8567, 0.8286], ["Lu", 0.8763, 0.8407, 0.2388], ["O", 0.3613, 0.1738, 0.1895], ["O", 0.0847, 0.8449, 0.6371], ["O", 0.7051, 0.295, 0.2596], ["Lu", 0.7879, 0.8176, 0.9329], ["Al", 0.2732, 0.2518, 0.9594], ["O", 0.5199, 0.4667, 0.9008], ["O", 0.1468, 0.2311, 0.883], ["Al", 0.491, 0.7692, 0.605], ["O", 0.0976, 0.0268, 0.0328], ["O", 0.3016, 0.3777, 0.3226]]}, "structure_after_r2scan": {"lattice_angstrom": [[11.818, -0.076, 0.137], [-0.076, 11.079, -0.044], [0.137, -0.044, 11.344]], "sites_fractional": [["O", 0.7694, 0.953, 0.4612], ["Lu", 0.5109, 0.835, 0.0961], ["Lu", 0.0465, 0.1689, 0.5693], ["O", 0.4702, 0.0399, 0.8124], ["O", 0.5406, 0.9669, 0.58], ["O", 0.56, 0.2336, 0.9472], ["O", 0.2347, 0.6563, 0.6339], ["Al", 0.0243, 0.4517, 0.6006], ["O", 0.8479, 0.4629, 0.2668], ["O", 0.1791, 0.7804, 0.4199], ["O", 0.2023, 0.9654, 0.2459], ["O", 0.9157, 0.1894, 0.4232], ["O", 0.4515, 0.6644, 0.7138], ["O", 0.6259, 0.5472, 0.2913], ["O", 0.8678, 0.9245, 0.0641], ["Lu", 0.2986, 0.7757, 0.2674], ["Lu", 0.4466, 0.5004, 0.3426], ["O", 0.352, 0.8578, 0.6021], ["O", 0.688, 0.6459, 0.88], ["Lu", 0.9444, 0.59, 0.3539], ["Al", 0.645, 0.6947, 0.3355], ["Al", 0.2014, 0.6388, 0.4821], ["Lu", 0.8502, 0.5938, 0.74], ["Lu", 0.5865, 0.9414, 0.3998], ["Al", 0.4587, 0.0672, 0.2232], ["O", 0.8736, 0.1257, 0.6345], ["Al", 0.3427, 0.311, 0.1913], ["Al", 0.9494, 0.8489, 0.739], ["Al", 0.245, 0.0235, 0.1068], ["O", 0.0262, 0.5603, 0.7226], ["O", 0.4252, 0.7121, 0.9435], ["O", 0.912, 0.2195, 0.8677], ["O", 0.3134, 0.1128, 0.9772], ["O", 0.0953, 0.0217, 0.4605], ["O", 0.4621, 0.4068, 0.1775], ["Al", 0.2279, 0.8087, 0.6769], ["O", 0.2448, 0.6312, 0.1486], ["O", 0.9565, 0.8188, 0.4167], ["O", 0.2038, 0.1126, 0.6787], ["Lu", 0.3816, 0.0457, 0.6514], ["O", 0.3744, 0.448, 0.5977], ["Al", 0.1208, 0.5566, 0.8386], ["O", 0.2464, 0.4847, 0.7897], ["O", 0.0431, 0.4569, 0.9386], ["Al", 0.8119, 0.1048, 0.4938], ["O", 0.4442, 0.9164, 0.2738], ["O", 0.6934, 0.1967, 0.5094], ["O", 0.6055, 0.8555, 0.9255], ["Lu", 0.7529, 0.3008, 0.674], ["Al", 0.9603, 0.0485, 0.0951], ["Al", 0.5102, 0.3362, 0.8423], ["Al", 0.0978, 0.0566, 0.3089], ["O", 0.1204, 0.338, 0.5047], ["O", 0.0525, 0.3274, 0.704], ["O", 0.0699, 0.5612, 0.4882], ["Lu", 0.1565, 0.0409, 0.8524], ["O", 0.2774, 0.3687, 0.0635], ["Al", 0.71, 0.4396, 0.2194], ["Al", 0.1508, 0.3513, 0.3492], ["O", 0.5414, 0.3636, 0.4395], ["O", 0.5541, 0.7502, 0.4546], ["Lu", 0.2505, 0.3091, 0.681], ["Lu", 0.9174, 0.2828, 0.2605], ["O", 0.3117, 0.8792, 0.0636], ["O", 0.8696, 0.4453, 0.6029], ["Al", 0.3399, 0.5645, 0.6935], ["Al", 0.8279, 0.8088, 0.4966], ["O", 0.9249, 0.7371, 0.8498], ["O", 0.6712, 0.8214, 0.2381], ["O", 0.1709, 0.6678, 0.9355], ["O", 0.8068, 0.9328, 0.7944], ["O", 0.4599, 0.6737, 0.1907], ["Lu", 0.6302, 0.9766, 0.7535], ["O", 0.1029, 0.2134, 0.2848], ["Al", 0.8681, 0.085, 0.7878], ["O", 0.6099, 0.7932, 0.7038], ["Lu", 0.0879, 0.5655, 0.1054], ["O", 0.7145, 0.4351, 0.063], ["O", 0.5493, 0.1187, 0.3315], ["Lu", 0.3946, 0.5462, 0.0633], ["O", 0.7246, 0.1478, 0.8047], ["O", 0.8845, 0.1868, 0.0976], ["O", 0.8616, 0.7629, 0.635], ["Lu", 0.7542, 0.2539, 0.9744], ["O", 0.3904, 0.2155, 0.5803], ["Al", 0.0272, 0.3186, 0.8593], ["O", 0.0637, 0.4472, 0.2644], ["O", 0.7822, 0.6972, 0.3971], ["Al", 0.4796, 0.3392, 0.5771], ["O", 0.3217, 0.6206, 0.3964], ["Al", 0.4684, 0.1043, 0.9539], ["O", 0.757, 0.4156, 0.835], ["O", 0.9703, 0.688, 0.1934], ["O", 0.5727, 0.3404, 0.6973], ["O", 0.3701, 0.2895, 0.828], ["O", 0.516, 0.0343, 0.0817], ["Al", 0.2828, 0.7768, 0.9459], ["Al", 0.0783, 0.8685, 0.4849], ["Al", 0.6236, 0.2461, 0.3817], ["Al", 0.5494, 0.7211, 0.8338], ["O", 0.9684, 0.0105, 0.2462], ["Al", 0.6684, 0.4996, 0.9331], ["O", 0.9985, 0.9997, 0.7866], ["O", 0.246, 0.8675, 0.8212], ["Lu", 0.8716, 0.8438, 0.2403], ["O", 0.3402, 0.1514, 0.1926], ["O", 0.0841, 0.8427, 0.6403], ["O", 0.7113, 0.287, 0.2642], ["Lu", 0.7854, 0.8172, 0.9396], ["Al", 0.2761, 0.2675, 0.948], ["O", 0.5219, 0.4776, 0.9147], ["O", 0.1503, 0.239, 0.8814], ["Al", 0.4955, 0.7893, 0.6017], ["O", 0.1038, 0.0404, 0.0408], ["O", 0.2947, 0.3704, 0.3252]]}, "run_times": ["r²SCAN and HSE06 on the channel's crystal in our DFT code (8 atoms): 64 s on 16 vCPUs (AMD EPYC).", "melt, quench and vibrations of the glass with PET-MAD, 6 runs (115 atoms): 1,601 to 2,385 s each on 4 vCPUs (AMD EPYC, Intel Xeon).", "r²SCAN relaxation of the glass in our DFT code, 6 runs (115 atoms): 140 to 464 s each on 16 vCPUs (AMD EPYC, Intel Xeon).", "levels of the glass in our DFT code, once with HSE06 and twice with dielectric-dependent PBE0, 6 runs (115 atoms): 364 to 655 s each on 16 vCPUs (AMD EPYC, Intel Xeon).", "melt and quench of the insulator on the channel with PET-MAD, 10 runs (270 atoms): 720 to 1,387 s each on 16 vCPUs (AMD EPYC, Intel Xeon).", "r²SCAN relaxation of the stack in our DFT code, 10 runs (270 atoms): 341 to 865 s each on 16 vCPUs (AMD EPYC, Intel Xeon)."]}